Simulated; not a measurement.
{"formula": "TaNb3W4", "space_group": "Pmmm", "property": "plasma frequency and Fermi velocity", "method": {"name": "r²SCAN", "program": "The DFT code and BoltzTraP2 26.3.1", "known_error": "In our tests on 28 metals, its plasma frequencies missed the measured ones by 13% in the median and were mostly too high, most of all in the magnets Fe and FeSn, at 1.7 and 2.6 times the measured."}, "notes": ["BoltzTraP2 interpolated the bands from 4725 irreducible k-points. The sums over the Fermi surface are at 300 K, without spin–orbit coupling. The plasma frequency is Drude's, unscreened. All electrons are taken to have one mean free path λ, which isn't calculated. Correlations that make electrons heavier are left out."], "structure": {"cell": {"a": 3.232, "b": 4.561, "c": 9.123}, "sites": [["Ta", "1a", 0, 0, 0], ["Nb", "1c", 0, 0, 0.5], ["Nb", "2r", 0, 0.5, 0.2493], ["W", "1f", 0.5, 0.5, 0], ["W", "1h", 0.5, 0.5, 0.5], ["W", "2s", 0.5, 0, 0.2503]], "relaxed_in": "r²SCAN", "starting_structure": "a calculated one from the Alexandria database"}, "values": {"plasma_frequency_eV": 7.62, "rms_fermi_velocity_1e5_m_per_s": 7.55, "resistivity_times_mean_free_path_1e-16_ohm_m2": 7.15, "lowest_plasma_frequency_eV": 7.0, "highest_plasma_frequency_eV": 8.08, "resistivity_times_mean_free_path_along_best_axis_1e-16_ohm_m2": 6.32, "resistivity_times_mean_free_path_along_worst_axis_1e-16_ohm_m2": 8.33}, "ground_state": {"method": "r²SCAN", "program": "dft", "energy_above_hull_meV_per_atom": 27, "magnetic_order": "none"}, "notes_on_the_results": {"notes": ["The plasma frequency is 8.08 eV along a, 7.75 along b and 7.00 along c, with a root mean square of 7.62. On their own k-mesh, these sums have 0.66 states per eV and atom at the Fermi level.", "The resistivity times λ is 6.32 × 10⁻¹⁶ Ω m² along a, 7.09 along b and 8.33 along c, with a harmonic mean of 7.15."]}, "run_times": {"this_property": ["r²SCAN single point with band energies (8 atoms, 324 k-points, bands at 112 k-points): 17 s on 4 vCPUs (AMD EPYC).", "r²SCAN single point with band energies, 11 runs (8 atoms, 324 k-points): from 7 s (bands at 249 k-points) to 25 s (bands at 1,575 k-points) on 16 vCPUs (AMD EPYC), summing to 2.7 min.", "BoltzTraP2, band interpolation and Boltzmann transport, 4 runs (8 atoms, 10 bands): from 15 s (112 irreducible k-points) to 28 s (1,690 irreducible k-points) on 4 vCPUs (Intel Xeon), summing to 78 s.", "BoltzTraP2, band interpolation and Boltzmann transport (8 atoms, 10 bands, 4,725 irreducible k-points): 81 s on 32 vCPUs (AMD EPYC).", "Together these used 92 vCPU-minutes."]}}